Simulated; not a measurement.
{"formula": "YScO2(O2)", "space_group": "Cm", "property": "quasiparticle band gap", "method": {"name": "G₀W₀ from r²SCAN, without phonons or spin–orbit coupling, but for the values that name the coupling", "program": "dft", "known_error": "In our tests on 25 oxides such as SnO₂, CaO and LaAlO₃, G₀W₀ from r²SCAN missed 12 measured band gaps by 0.4 eV on average, either way, and lay 0.3 above 13 edges of absorption."}, "notes": ["For the gap with spin–orbit coupling, each band edge is moved as the coupling moves it in r²SCAN.", "Excitons absorb light below this gap: by some tens of meV in a covalent semiconductor, by up to several tenths of an eV in an oxide, and by 1 to 4 eV where molecular ions or separate groups, such as NO₂⁻ or VO₄³⁻, hold them.", "The DFT code gives the quasiparticle levels, and our own scripts extrapolate them in plane waves and k-points and interpolate them onto a denser mesh of k-points.", "Coordinates of k are in the reciprocal axes of the conventional cell."], "caution": "Some of these results are doubtful; see the notes after them.", "structure": {"cell": {"a": 6.687, "b": 3.558, "c": 5.945, "beta": 96.06}, "sites": [["Y", "2a", 0, 0, 0], ["Sc", "2a", 0.3608, 0, 0.4551], ["O", "2a", 0.038, 0, 0.3874], ["O", "2a", 0.3278, 0, 0.0969], ["O", "2a", 0.5855, 0, 0.7637], ["O", "2a", 0.7762, 0, 0.6639]], "relaxed_in": "r²SCAN", "starting_structure": "a calculated one from the Alexandria database"}, "values": {"band_gap_eV": 6.19, "gap_type": "indirect", "valence_top_at": "near k = (0.92, 0, 0.21)", "conduction_bottom_at": "near k = (1.02, 0.25, −0.42)", "least_direct_gap_eV": 6.34, "least_direct_gap_at": "near k = (0.92, 0, 0.21)", "numerical_error_eV": 0.08, "quasiparticle_weight_at_valence_top": 0.77, "quasiparticle_weight_at_conduction_bottom": 0.8, "gap_between_the_same_states_in_r²SCAN_eV": 4.11, "gap_between_the_same_states_with_bare_exchange_eV": 15.6, "band_gap_with_spin_orbit_eV": 6.19, "least_direct_gap_with_spin_orbit_eV": 6.34}, "ground_state": {"method": "r²SCAN", "program": "dft", "energy_above_hull_meV_per_atom": 76, "band_gap_eV": 4.1, "magnetic_order": "none"}, "notes_on_the_results": {"notes": ["Those differ slightly, which adds to the error of any difference between the runs, and can by itself fail a check.", "On 75 k-points, with the screening and the empty bands cut off at 100 eV, G₀W₀'s gap is an unconverged 5.86 eV. Extrapolating the mesh, from 32 and 75 points, changes that by 0.00 eV. Extrapolating the basis, by runs with harder PAW files and cutoffs of up to 400 eV on a coarser mesh, and by a remainder that is fitted to higher cutoffs in small cells, changes it by +0.34 eV. An edge lies between the mesh's points, where the correction is interpolated. The numerical error is about ±0.08 eV, mostly from the basis.", "Spin–orbit coupling changes r²SCAN's gap by under 0.02 eV."]}, "run_times": {"this_property": ["G₀W₀@r²SCAN quasiparticle energies with their ground state, 3 runs (6 atoms, 183 bands, 100 eV screening cutoff): from 6 s (12 k-points) to 29 s (75 k-points) on 4 vCPUs (AMD EPYC), summing to 44 s.", "G₀W₀@r²SCAN quasiparticle energies with their ground state, 2 runs (6 atoms, 12 k-points): 60 s (361 bands, 165 eV screening cutoff) and 3.6 min (693 bands, 260 eV screening cutoff) on 4 vCPUs (AMD EPYC).", "G₀W₀@r²SCAN quasiparticle energies with their ground state (6 atoms, 12 k-points, 1,301 bands, 400 eV screening cutoff): 5.6 min on 16 vCPUs (AMD EPYC).", "r²SCAN single point with band energies, 2 runs (6 atoms, 128 k-points): 5 s (bands at 3 k-points) and 6 s (bands at 28 k-points) on 4 vCPUs (AMD EPYC).", "r²SCAN+SOC single point with band energies (6 atoms, 128 k-points, with a search for the band edges over many further k-points): 7 s on 16 vCPUs (Intel Xeon).", "Together these used 1.9 vCPU-hours."]}}